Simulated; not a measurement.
{"formula": "Sr2Cu(HSeO3)2(SeO3)2", "space_group": "P-1", "property": "band gap", "method": {"name": "HSE06, without phonons or spin–orbit coupling", "program": "dft", "known_error": "In our tests on nine magnetic oxides of copper, HSE06's gap was always wider than the measured one, by 1.4 eV on average."}, "notes": ["Whether the gap is direct is judged in the zone of the magnetic cell, which is twice as large as the crystal's primitive cell and folds its bands.", "Excitations within a partly filled d shell can absorb light far below this gap.", "The remaining notes are on the crystal's structure and ground state.", "r²SCAN can choose the wrong magnetic order, or give one to a crystal that really has none."], "caution": "The crystal's structure or ground state is in some doubt; see the notes after the results.", "structure": {"cell": {"a": 5.269, "b": 6.997, "c": 9.157, "alpha": 66.76, "beta": 75.6, "gamma": 80.44}, "sites": [["Sr", "2i", 0.1692, 0.1913, 0.5586], ["Cu", "1a", 0, 0, 0], ["H", "2i", 0.3691, 0.5966, 0.2423], ["Se", "2i", 0.1959, 0.5458, 0.778], ["Se", "2i", 0.3997, 0.0352, 0.185], ["O", "2i", 0.1277, 0.5301, 0.6147], ["O", "2i", 0.1323, 0.7952, 0.7549], ["O", "2i", 0.2034, 0.8689, 0.1708], ["O", "2i", 0.3058, 0.1117, 0.8374], ["O", "2i", 0.3361, 0.9625, 0.3877], ["O", "2i", 0.4459, 0.4514, 0.2787]], "relaxed_in": "r²SCAN", "starting_structure": "a calculated one from the Materials Project"}, "values": {"band_gap_eV": 4.11, "gap_type": "indirect", "least_direct_gap_eV": 4.17, "sizes_of_the_largest_moments_within_atomic_spheres_μB": {"Cu": 0.74}}, "ground_state": {"method": "r²SCAN", "program": "dft", "energy_above_hull_meV_per_atom": 0, "band_gap_eV": 1.91, "magnetic_order": "antiferromagnetic"}, "notes_on_the_results": {"notes": ["The remaining notes are on the crystal's structure and ground state.", "Learned potentials relaxed some other structures of this formula and put them higher, and DFT didn't calculate them, so one may still be lower."]}, "run_times": {"this_property": ["HSE06 single point with band energies (42 atoms, 18 k-points, bands at 8 k-points, spin-polarised): 2.1 min on 32 vCPUs (AMD EPYC)."]}}